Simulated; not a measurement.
{"formula": "GaVO2", "space_group": "C2/m", "property": "phonon spectrum", "method": {"name": "harmonic phonons by finite displacements in r²SCAN+U", "program": "Our DFT code for the forces and phonopy 4.13 for the interpolation, with our own scripts for the force constants and sums", "known_error": "In our tests of r²SCAN, 11 of 136 crystals with a measured structure had an imaginary mode, and in 7 crystals whose lowest mode was at 20i to 73i cm⁻¹, VASP's lay within 9 cm⁻¹ of it."}, "notes": ["The force constants are from frozen waves at 14 distinct wavevectors, on a superlattice that is at least 11 Å across.", "The electrons are smeared by 0.15 eV, which weakens any anomaly that comes from the Fermi surface.", "The zone's boundary is listed only where a wave doubles the cell.", "r²SCAN can invent an imaginary mode in a magnetic metal: in our test it gave a stable ferromagnet (hcp Co) a large one, in two programs.", "The k-points can move a metal's low modes far: in our tests a denser mesh raised one by half in one metal, and made a large imaginary one real in another.", "The spectrum is that of this magnetic state, and weak moments that the real metal lacks could hide an instability.", "The dispersion's lines are in the reciprocal axes of the conventional cell, and run from Γ up to the wave that doubles the primitive cell. A point with * is interpolated, which is least sure for the lowest branches, and can make a real mode imaginary.", "A negative frequency is an imaginary one.", "Wavevectors q are in the reciprocal axes of the conventional cell.", "The remaining notes are on the crystal's structure and ground state.", "r²SCAN+U can choose the wrong magnetic order, or give one to a crystal that really has none.", "With a U, an order of the d orbitals can distort a crystal far more than it really does."], "caution": "Some of these results are doubtful; see the notes after them.", "structure": {"cell": {"a": 5.069, "b": 2.898, "c": 6.461, "beta": 104.19}, "sites": [["Ga", "2a", 0, 0, 0], ["V", "2d", 0, 0.5, 0.5], ["O", "4i", 0.1063, 0, 0.326]], "relaxed_in": "r²SCAN+U (U = 1 eV on V)", "starting_structure": "a calculated one from the Alexandria database"}, "values": {"has_imaginary_modes": null, "most_imaginary_frequency_cm-1": null, "most_imaginary_at": null, "highest_frequency_cm-1": null, "optical_frequencies_at_gamma_cm-1": null, "frequencies_at_zone_boundary_cm-1": null, "dispersion_cm-1": null, "density_of_states": null, "mean_frequency_cm-1": null, "zero_point_energy_meV_per_atom": null, "vibrational_entropy_J_per_K_mol_atoms": null, "isochoric_heat_capacity_J_per_K_mol_atoms": null}, "ground_state": {"method": "r²SCAN+U", "program": "our DFT code", "energy_above_hull_meV_per_atom": 179, "magnetic_order": "antiferromagnetic"}, "notes_on_the_results": {"notes": ["The imaginary modes weren't calculated again with more k-points, although too few can make one where the bands are steep.", "There are imaginary modes at 4 of the 14 wavevectors that were calculated. The lowest calculated mode is 882i cm⁻¹ at q = (0, 1/2, 0). It has 90% of its kinetic energy on O. O moves furthest. So the crystal, as calculated, would distort at 0 K. But the noise in the force constants is put at 1.81 eV/Å², far above the usual. With a Hubbard U that can mean that the slightest shifts rearrange the electrons, so that the forces aren't proportional to them. The size of that frequency then means little.", "The sums over the modes don't count as values, since they need every mode to be real. With every imaginary mode, which is 5.1% of all, taken as a real one of the same size, the sums over the zone give a mean frequency of 329 cm⁻¹, a zero-point energy of 61.2 meV per atom, and at 298 K an entropy of 22.0 and a heat capacity of 19.7 J/(K·mol of atoms).", "With a Hubbard U, so large an imaginary mode, beside unusually noisy force constants, probably means that the electrons' calculated state is itself unstable, or nearly so, to an order of charges or orbitals that its cell or symmetry leaves out. It then doesn't show that the real crystal distorts. So none of its frequencies counts as a value.", "It's calculated as a metal, without LO–TO splitting, so if the real crystal has a gap, the top of each band of modes may be too low.", "The forces are those of its calculated antiferromagnetic order at 0 K.", "Its d or f orbitals are ordered, and how its modes split depends on which of their states the search found.", "The remaining notes are on the crystal's structure and ground state.", "The crystal's relaxation began in space group R-3m with 4 atoms in the primitive cell, and didn't keep that symmetry.", "The crystal comes out as a metal with its U, which suits insulators: a U favours moments, and an order of charges or orbitals that would open a gap can be missed."]}, "run_times": {"this_property": ["Our DFT code, r²SCAN+U single point, 83 runs (spin-polarised): from 21 s (8 atoms, 1,600 k-points) to 17 min (32 atoms, 400 k-points) on 16 vCPUs (AMD EPYC), summing to 5.9 h.", "phonopy, phonon spectrum and thermal properties from given force constants (4 atoms): 2 s on 4 vCPUs (Intel Xeon).", "phonopy, phonon density of states from given force constants (4 atoms): 1 s on 4 vCPUs (Intel Xeon).", "phonopy, phonon dispersion from given force constants (4 atoms): 1 s on 4 vCPUs (Intel Xeon).", "Together these used 95 vCPU-hours."]}}